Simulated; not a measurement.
{"formula": "Rb2Li2ZrTe4", "space_group": "C222", "property": "refractive index and optical absorption", "method": {"name": "r²SCAN+rVV10 by independent particles, moved to HSE06's gap, without excitons, local fields, phonons or spin–orbit coupling", "program": "dft", "known_error": "In our tests on 54 crystals with direct gaps over 1.2 eV, it missed the refractive index measured below the gap by 3% on average, while Abbe numbers were about a quarter too high, and absorption near the edge was often only half the measured."}, "notes": ["If p, d or f levels of Te form a band edge, spin–orbit coupling mixes them, which can brighten a weak or forbidden transition, though not one that parity forbids, and can shrink the spread between polarisations.", "The onsets share the error of HSE06's gap. In our tests on 150 semiconductors to which it gave 1 to 4 eV, HSE06 missed the measured gap by 0.3 eV on average, and was up to about 1 eV too narrow in ionic ones.", "Coordinates of k are in the reciprocal axes of the conventional cell.", "The remaining notes are on the crystal's structure and ground state.", "The gap in r²SCAN+rVV10 is typically 20 to 30% too narrow, by our tests."], "values": {"refractive_index_at_long_wavelengths": 2.29, "electronic_permittivity": 5.23, "refractive_index_at_589_nm": 2.52, "refractive_index_at_589_nm_by_polarisation": {"along a": 2.54, "along b": 2.54, "along c": 2.49}, "birefringence_at_long_wavelengths": 0.031, "birefringence_at_589_nm": 0.057, "abbe_number": null, "onset_of_direct_absorption_at_1_per_μm_eV": 2.65, "onset_above_band_gap_eV": 0.4, "onset_of_direct_absorption_at_10_per_μm_eV": 2.99, "direct_absorption_at_589_nm_per_μm": 0, "efficiency_of_an_ideal_solar_cell_0.5_μm_thick_by_direct_absorption_percent": 11.4}, "structure": {"cell": {"a": 6.597, "b": 14.569, "c": 6.584}, "sites": [["Rb", "4k", 0.25, 0.25, 0.2567], ["Li", "2a", 0, 0, 0], ["Li", "2c", 0.5, 0, 0.5], ["Zr", "2b", 0, 0.5, 0], ["Te", "8l", 0.242, 0.3937, 0.7584]], "relaxed_in": "r²SCAN+rVV10", "starting_structure": "a calculated one, made by putting other elements into a structure from the Materials Project or the Crystallography Open Database and relaxing it with the learned potential PET-OMat"}, "ground_state": {"method": "r²SCAN+rVV10", "program": "dft", "energy_above_hull_meV_per_atom": 9, "magnetic_order": "none"}, "notes_on_the_results": {"notes": ["Every transition is moved up by 0.41 eV, which makes the least direct gap 2.25 eV, as in HSE06. That is also its band gap.", "The transition across r²SCAN+rVV10's least direct gap, at the zone-boundary point k = (0, 0, 0.5), is weak: its Kane energy 2|p|²/m is 0.29 eV, as a mean over polarisations (0.86 along a, 0.00 along b and 0.00 along c). The first transition at that point whose mean Kane energy is 1 eV or more lies 1.41 eV higher.", "Direct absorption that is under 1 per μm, but can still matter in a thick piece, begins at the least direct gap of 2.25 eV.", "Some polarisation reaches 1 per μm at 2.31 eV, and at 2.86 eV all of them do, a spread of 0.55 eV. By axis, it is first reached at 2.31 eV along a, 2.86 eV along b and 2.72 eV along c.", "Up to 9 eV, the mean ε₂, smoothed by 0.1 eV, has peaks of 8.7 at 3.6 eV, 7.6 at 4.2 eV, 5.7 at 5.9 eV and 6.0 at 6.6 eV.", "The mean index rises by 0.2633 from 656 to 486 nm, for an Abbe number of 5.8, which doesn't count, since the crystal absorbs at or near those wavelengths.", "Sunlight (AM1.5G) offers 9.7 mA/cm² above the band gap of 2.25 eV, of which a film 500 nm thick on a mirror, with no reflection at its front, absorbs 6.4. With only the radiative loss of a perfect absorber with that gap, a film's efficiency would be 11.4%."]}, "run_times": {"this_property": ["HSE06 single point with band energies (9 atoms, 36 k-points, bands at 6 k-points): 20 s on 16 vCPUs (Intel Xeon).", "r²SCAN+rVV10 single point with independent-particle optics (9 atoms, 75 k-points, 110 bands, k·p interpolation between the k-points): 65 s on 4 vCPUs (Intel Xeon).", "r²SCAN+rVV10 single point with independent-particle optics (9 atoms, 75 k-points, 1 k-point for the optics, 24 empty bands): 37 s on 4 vCPUs (Intel Xeon).", "Together these used 12 vCPU-minutes."]}}